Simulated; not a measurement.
{"formula": "Eu4Bi2O", "space_group": "I4/mmm", "property": "electric field gradients and quadrupole couplings", "method": {"name": "r²SCAN+rVV10", "program": "dft", "known_error": "In our tests on 74 crystals, none a known magnet or with a U, 83 quadrupole couplings lay typically 10% from the measured ones, but small ones can be far off, and in four salts with nearly degenerate d orbitals Fe's Mössbauer splittings were mostly 1.6 to 3 times too large."}, "notes": ["The gradients are for atoms at rest. Vzz is the tensor's principal value of largest size. A coupling is the size of eQVzz/h, for the isotope's tabulated quadrupole moment Q (Stone, IAEA, INDC(NDS)-0833, 2021, and for Bi arXiv:2503.19488). A site's number counts its element's sites in the structure's order. The gradients are calculated with harder PAW data than usual, which can change the gradients at elements other than Bi by about a tenth.", "Spin–orbit coupling is left out, which can move the gradients at and beside Eu and Bi. In our tests it moved some heavy elements' by next to nothing, and Bi's in Bi₂Se₃ by over half.", "We haven't compared a gradient at Eu with measurement, so the known error doesn't cover it.", "The gradients are those of the magnetic state, whose order, uneven filling of the orbitals or slight distortion can give a site a gradient or an asymmetry that the structure's symmetry forbids. Where it makes a site's atoms differ, the largest is given. An NQR line leaves out the hyperfine field of that order, which would split it.", "The remaining notes are on the crystal's structure and ground state.", "r²SCAN can make the volume of a compound of divalent Eu 5% too small."], "caution": "Some of these results are doubtful; see the notes after them.", "structure": {"cell": {"a": 4.887, "c": 16.964}, "sites": [["Eu", "4c", 0, 0.5, 0], ["Eu", "4e", 0, 0, 0.1639], ["Bi", "4e", 0, 0, 0.3603], ["O", "2a", 0, 0, 0]], "relaxed_in": "r²SCAN+rVV10", "starting_structure": "a calculated one from the Materials Project"}, "values": {"sites": {"Eu1": {"Vzz_1e21_V_per_m2": -22.1, "asymmetry": 0.21, "isotope": "151Eu", "quadrupole_coupling_size_MHz": 483, "highest_NQR_line_MHz": 144}, "Eu2": {"Vzz_1e21_V_per_m2": -2.73, "asymmetry": 0.0, "isotope": "151Eu", "quadrupole_coupling_size_MHz": 59.5, "highest_NQR_line_MHz": 17.9}, "Bi": {"Vzz_1e21_V_per_m2": -8.71, "asymmetry": 0.0, "Vzz_axis": "along c (towards a neighbouring Eu)", "isotope": "209Bi", "quadrupole_coupling_size_MHz": 88.8, "highest_NQR_line_MHz": 14.8}, "O": {"Vzz_1e21_V_per_m2": 3.68, "asymmetry": 0.0, "isotope": "17O", "quadrupole_coupling_size_MHz": 2.28, "highest_NQR_line_MHz": 0.684}}}, "ground_state": {"method": "r²SCAN+rVV10", "program": "dft", "energy_above_hull_meV_per_atom": 0, "magnetic_order": "ferromagnetic", "kind_of_order_is_decided_in_this_method": false}, "notes_on_the_results": {"notes": ["By Löwdin's projections, Bi's p orbital along the axis of Vzz holds 1.29 electrons, and the two across it 1.26 each on average. These counts move charge from anions to cations, so they compare only between sites with like neighbours, and to about 0.03 electron. In our tests an imbalance of under 0.2 electron followed the gradient poorly.", "At Eu1, Eu2 and O, a coarser mesh of k-points may change the gradient by up to a quarter, or by 0.04 × 10²¹ V/m² where it is small.", "The remaining notes are on the crystal's structure and ground state.", "The magnetic order is undecided, since the lowest states are too close to rank with confidence.", "r²SCAN puts europium's filled 4f states too high, which often closes a gap, and then makes its magnetic order unreliable. In that functional the crystal's electrons nearly fill whole bands, so the real one may well be a semiconductor.", "Spin–orbit coupling takes the ground state's density of states at the Fermi level from 0.07 to 0.17 per eV per atom.", "r²SCAN+rVV10 can choose the wrong magnetic order in a metal."]}, "run_times": {"this_property": ["r²SCAN+rVV10 single point with electric field gradients, 2 runs (7 atoms, spin-polarised, 800 eV cutoff): 2.4 min (972 k-points) and 3.5 min (1,944 k-points) on 16 vCPUs (AMD EPYC).", "r²SCAN+rVV10 single point (7 atoms, 392 k-points, spin-polarised): 81 s on 4 vCPUs (AMD EPYC).", "Together these used 99 vCPU-minutes."]}}